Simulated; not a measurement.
{"material": "amorphous Y₀.₇Ba₀.₃O₁.₃₅ on GaN", "family": "amorphous insulators on GaN and silicon carbide", "design": {"channel": "GaN", "host": "Y", "guest": "Ba", "share": 0.3, "nitrogen": 0}, "what": "one periodic stack of amorphous Y₀.₇Ba₀.₃O₁.₃₅ and GaN(0001), with two interfaces", "formula": "Ba13Ga120Y30H18N120O67", "method": "Quenched from the melt with the learned potential PET-MAD, and partly relaxed in r²SCAN with the channel's inner planes held. The barriers use this stack's line-up, HSE06 edges for the channel, and dielectric-dependent PBE0 edges for the vibrating glass. The channel is two mirrored halves, whose backs are capped with hydrogen and face each other across a gap.", "check_against_measurements": {"summary": "Barriers for holes were compared with 18 photoemission values from three groups, mostly of simple oxides on GaN. A change of insulator within one group's values was 0.63 eV off, against 1.03 eV for predicting no change, but among the metal oxides alone it was hardly better than predicting no change. Barriers for electrons failed the same check (1.6 eV off, no better than no change), and oxynitrides, the interface's own dipole and the other properties are unchecked.", "properties": {"barrier for holes": {"bar": "missed, with an error in a change of 0.63 eV, where 0.5 was allowed and predicting no change gives 1.03", "least_change_taken_as_resolved": "0.65 eV"}}, "failed": {"barrier for electrons": "an error in a change of 1.63 eV, against a bar of 0.50 and 1.60 for predicting no change"}}, "known_limit": "Against 12 measured cases on GaN and SiC, ten of this method's conduction edges were within about 0.8 eV, as often high as low. MgO's was about 3 eV too low, and that of an oxide of Al and Ti 1.5 eV too high. So a change in the barrier for electrons between insulators was no better than predicting none.", "caveats": ["By our own rule, a cell is partly crystallised if its cations' strongest Bragg peak is over half a perfect crystal's. Glassy ones have 0.15 to 0.4 of it, and some lie between.", "The hybrid's gaps of these glasses can miss those of real films by about 2 eV either way. Silica's is 9.9 eV against a measured 8.9 (Afanas'ev and Stesmans, 2000), and MgO's barriers on GaN are 2.3 eV for holes and 0.1 for electrons, against a measured 1.2 and 2.8 (Supardan and colleagues, 2019)."], "quench_ps": 13.8, "partly_crystallised": false, "strongest_bragg_peak_of_the_cations": 0.326, "barriers_ev": {"electrons": 1.429, "holes": 0.572}, "r2scan_gap_at_one_k_point_ev": 2.01, "largest_force_left_ev_angstrom": 0.094, "structure_from_learned_potential": {"lattice_angstrom": [[9.567, 5.524, 0.0], [-9.567, 5.524, 0.0], [0.0, 0.0, 49.907]], "sites_fractional": [["Ga", 0.9987, 0.5013, 0.5648], ["Ga", 0.1669, 0.8347, 0.5515], ["Ga", 0.0054, 0.0087, 0.5631], ["Ga", 0.168, 0.337, 0.5644], ["Ga", 0.3354, 0.6748, 0.563], ["Ga", 0.3342, 0.1674, 0.564], ["Ga", 0.4964, 0.5018, 0.5678], ["Ga", 0.6689, 0.8331, 0.5621], ["Ga", 0.507, 0.0046, 0.5625], ["Ga", 0.6672, 0.3412, 0.562], ["Ga", 0.8404, 0.6728, 0.5636], ["Ga", 0.8341, 0.1693, 0.5551], ["N", 0.164, 0.6649, 0.5488], ["N", 0.3379, 0.0025, 0.5491], ["N", 0.1715, 0.173, 0.5498], ["N", 0.3335, 0.5055, 0.5509], ["N", 0.5036, 0.8372, 0.5491], ["N", 0.4971, 0.3363, 0.5506], ["N", 0.6676, 0.6638, 0.5509], ["N", 0.8355, 0.0023, 0.5488], ["N", 0.6689, 0.1738, 0.5485], ["N", 0.8373, 0.5052, 0.5497], ["N", 0.0015, 0.8404, 0.5482], ["N", 0.0018, 0.3376, 0.5497], ["Ga", 0.1665, 0.6629, 0.5093], ["Ga", 0.3371, 0.004, 0.5092], ["Ga", 0.1677, 0.168, 0.5109], ["Ga", 0.3345, 0.5004, 0.5116], ["Ga", 0.5003, 0.8333, 0.5103], ["Ga", 0.4992, 0.3349, 0.5113], ["Ga", 0.6655, 0.6643, 0.5114], ["Ga", 0.8334, 0.9984, 0.5094], ["Ga", 0.6657, 0.168, 0.5093], ["Ga", 0.8343, 0.501, 0.5108], ["Ga", 0.9965, 0.8337, 0.509], ["Ga", 0.0028, 0.3359, 0.5099], ["N", 0.0, 0.5, 0.4973], ["N", 0.1667, 0.8333, 0.4973], ["N", 0.0, 0.0, 0.4973], ["N", 0.1667, 0.3333, 0.4973], ["N", 0.3333, 0.6667, 0.4973], ["N", 0.3333, 0.1667, 0.4973], ["N", 0.5, 0.5, 0.4973], ["N", 0.6667, 0.8333, 0.4973], ["N", 0.5, 0.0, 0.4973], ["N", 0.6667, 0.3333, 0.4973], ["N", 0.8333, 0.6667, 0.4973], ["N", 0.8333, 0.1667, 0.4973], ["Ga", 0.0, 0.5, 0.4581], ["Ga", 0.1667, 0.8333, 0.4581], ["Ga", 0.0, 0.0, 0.4581], ["Ga", 0.1667, 0.3333, 0.4581], ["Ga", 0.3333, 0.6667, 0.4581], ["Ga", 0.3333, 0.1667, 0.4581], ["Ga", 0.5, 0.5, 0.4581], ["Ga", 0.6667, 0.8333, 0.4581], ["Ga", 0.5, 0.0, 0.4581], ["Ga", 0.6667, 0.3333, 0.4581], ["Ga", 0.8333, 0.6667, 0.4581], ["Ga", 0.8333, 0.1667, 0.4581], ["N", 0.1667, 0.6667, 0.4453], ["N", 0.3333, 1.0, 0.4453], ["N", 0.1667, 0.1667, 0.4453], ["N", 0.3333, 0.5, 0.4453], ["N", 0.5, 0.8333, 0.4453], ["N", 0.5, 0.3333, 0.4453], ["N", 0.6667, 0.6667, 0.4453], ["N", 0.8333, 1.0, 0.4453], ["N", 0.6667, 0.1667, 0.4453], ["N", 0.8333, 0.5, 0.4453], ["N", 0.0, 0.8333, 0.4453], ["N", 1.0, 0.3333, 0.4453], ["Ga", 0.1667, 0.6667, 0.4061], ["Ga", 0.3333, 1.0, 0.4061], ["Ga", 0.1667, 0.1667, 0.4061], ["Ga", 0.3333, 0.5, 0.4061], ["Ga", 0.5, 0.8333, 0.4061], ["Ga", 0.5, 0.3333, 0.4061], ["Ga", 0.6667, 0.6667, 0.4061], ["Ga", 0.8333, 1.0, 0.4061], ["Ga", 0.6667, 0.1667, 0.4061], ["Ga", 0.8333, 0.5, 0.4061], ["Ga", 0.0, 0.8333, 0.4061], ["Ga", 1.0, 0.3333, 0.4061], ["N", 0.0, 0.5, 0.3933], ["N", 0.1667, 0.8333, 0.3933], ["N", 0.0, 0.0, 0.3933], ["N", 0.1667, 0.3333, 0.3933], ["N", 0.3333, 0.6667, 0.3933], ["N", 0.3333, 0.1667, 0.3933], ["N", 0.5, 0.5, 0.3933], ["N", 0.6667, 0.8333, 0.3933], ["N", 0.5, 0.0, 0.3933], ["N", 0.6667, 0.3333, 0.3933], ["N", 0.8333, 0.6667, 0.3933], ["N", 0.8333, 0.1667, 0.3933], ["Ga", 0.0, 0.5, 0.354], ["Ga", 0.1667, 0.8333, 0.354], ["Ga", 0.0, 0.0, 0.354], ["Ga", 0.1667, 0.3333, 0.354], ["Ga", 0.3333, 0.6667, 0.354], ["Ga", 0.3333, 0.1667, 0.354], ["Ga", 0.5, 0.5, 0.354], ["Ga", 0.6667, 0.8333, 0.354], ["Ga", 0.5, 0.0, 0.354], ["Ga", 0.6667, 0.3333, 0.354], ["Ga", 0.8333, 0.6667, 0.354], ["Ga", 0.8333, 0.1667, 0.354], ["N", 0.1667, 0.6667, 0.3412], ["N", 0.3333, 1.0, 0.3412], ["N", 0.1667, 0.1667, 0.3412], ["N", 0.3333, 0.5, 0.3412], ["N", 0.5, 0.8333, 0.3412], ["N", 0.5, 0.3333, 0.3412], ["N", 0.6667, 0.6667, 0.3412], ["N", 0.8333, 1.0, 0.3412], ["N", 0.6667, 0.1667, 0.3412], ["N", 0.8333, 0.5, 0.3412], ["N", 0.0, 0.8333, 0.3412], ["N", 1.0, 0.3333, 0.3412], ["H", 0.3333, 1.0, 0.3208], ["H", 0.1667, 0.1667, 0.3208], ["H", 0.3333, 0.5, 0.3208], ["H", 0.5, 0.8333, 0.3208], ["H", 0.6667, 0.6667, 0.3208], ["H", 0.6667, 0.1667, 0.3208], ["H", 0.8333, 0.5, 0.3208], ["H", 0.0, 0.8333, 0.3208], ["H", 1.0, 0.3333, 0.3208], ["Ga", 0.0027, 0.4993, 0.9972], ["Ga", 0.1681, 0.8337, 0.0116], ["Ga", 0.003, 0.0046, 0.9994], ["Ga", 0.1711, 0.3333, 0.9988], ["Ga", 0.3357, 0.6625, 0.0014], ["Ga", 0.3319, 0.1571, 0.9983], ["Ga", 0.4983, 0.5008, 0.9979], ["Ga", 0.6745, 0.8375, 0.0013], ["Ga", 0.5002, 0.9897, 0.9969], ["Ga", 0.6569, 0.3254, 0.9958], ["Ga", 0.8298, 0.6616, 0.0069], ["Ga", 0.8298, 0.1698, 0.9993], ["N", 0.1642, 0.6632, 0.0134], ["N", 0.3385, 0.9972, 0.0141], ["N", 0.1704, 0.1662, 0.0127], ["N", 0.334, 0.4962, 0.0137], ["N", 0.5029, 0.8295, 0.0135], ["N", 0.4967, 0.3311, 0.011], ["N", 0.6667, 0.6655, 0.0138], ["N", 0.8392, 0.0071, 0.0135], ["N", 0.6592, 0.1633, 0.0118], ["N", 0.8317, 0.4938, 0.0109], ["N", 0.9975, 0.8322, 0.0131], ["N", 0.0026, 0.3355, 0.0117], ["Ga", 0.1663, 0.662, 0.0531], ["Ga", 0.339, 0.0046, 0.0531], ["Ga", 0.1681, 0.1677, 0.0515], ["Ga", 0.3335, 0.4984, 0.052], ["Ga", 0.5004, 0.8339, 0.0519], ["Ga", 0.5, 0.3336, 0.0505], ["Ga", 0.6638, 0.6661, 0.0529], ["Ga", 0.8341, 0.0019, 0.052], ["Ga", 0.6654, 0.1661, 0.0509], ["Ga", 0.8327, 0.4958, 0.0517], ["Ga", 0.9978, 0.8349, 0.0539], ["Ga", 0.0007, 0.3328, 0.0511], ["N", 0.0, 0.5, 0.0649], ["N", 0.1667, 0.8333, 0.0649], ["N", 0.0, 0.0, 0.0649], ["N", 0.1667, 0.3333, 0.0649], ["N", 0.3333, 0.6667, 0.0649], ["N", 0.3333, 0.1667, 0.0649], ["N", 0.5, 0.5, 0.0649], ["N", 0.6667, 0.8333, 0.0649], ["N", 0.5, 0.0, 0.0649], ["N", 0.6667, 0.3333, 0.0649], ["N", 0.8333, 0.6667, 0.0649], ["N", 0.8333, 0.1667, 0.0649], ["Ga", 0.0, 0.5, 0.1041], ["Ga", 0.1667, 0.8333, 0.1041], ["Ga", 0.0, 0.0, 0.1041], ["Ga", 0.1667, 0.3333, 0.1041], ["Ga", 0.3333, 0.6667, 0.1041], ["Ga", 0.3333, 0.1667, 0.1041], ["Ga", 0.5, 0.5, 0.1041], ["Ga", 0.6667, 0.8333, 0.1041], ["Ga", 0.5, 0.0, 0.1041], ["Ga", 0.6667, 0.3333, 0.1041], ["Ga", 0.8333, 0.6667, 0.1041], ["Ga", 0.8333, 0.1667, 0.1041], ["N", 0.1667, 0.6667, 0.1169], ["N", 0.3333, 1.0, 0.1169], ["N", 0.1667, 0.1667, 0.1169], ["N", 0.3333, 0.5, 0.1169], ["N", 0.5, 0.8333, 0.1169], ["N", 0.5, 0.3333, 0.1169], ["N", 0.6667, 0.6667, 0.1169], ["N", 0.8333, 1.0, 0.1169], ["N", 0.6667, 0.1667, 0.1169], ["N", 0.8333, 0.5, 0.1169], ["N", 0.0, 0.8333, 0.1169], ["N", 1.0, 0.3333, 0.1169], ["Ga", 0.1667, 0.6667, 0.1561], ["Ga", 0.3333, 1.0, 0.1561], ["Ga", 0.1667, 0.1667, 0.1561], ["Ga", 0.3333, 0.5, 0.1561], ["Ga", 0.5, 0.8333, 0.1561], ["Ga", 0.5, 0.3333, 0.1561], ["Ga", 0.6667, 0.6667, 0.1561], ["Ga", 0.8333, 1.0, 0.1561], ["Ga", 0.6667, 0.1667, 0.1561], ["Ga", 0.8333, 0.5, 0.1561], ["Ga", 0.0, 0.8333, 0.1561], ["Ga", 1.0, 0.3333, 0.1561], ["N", 0.0, 0.5, 0.1689], ["N", 0.1667, 0.8333, 0.1689], ["N", 0.0, 0.0, 0.1689], ["N", 0.1667, 0.3333, 0.1689], ["N", 0.3333, 0.6667, 0.1689], ["N", 0.3333, 0.1667, 0.1689], ["N", 0.5, 0.5, 0.1689], ["N", 0.6667, 0.8333, 0.1689], ["N", 0.5, 0.0, 0.1689], ["N", 0.6667, 0.3333, 0.1689], ["N", 0.8333, 0.6667, 0.1689], ["N", 0.8333, 0.1667, 0.1689], ["Ga", 0.0, 0.5, 0.2082], ["Ga", 0.1667, 0.8333, 0.2082], ["Ga", 0.0, 0.0, 0.2082], ["Ga", 0.1667, 0.3333, 0.2082], ["Ga", 0.3333, 0.6667, 0.2082], ["Ga", 0.3333, 0.1667, 0.2082], ["Ga", 0.5, 0.5, 0.2082], ["Ga", 0.6667, 0.8333, 0.2082], ["Ga", 0.5, 0.0, 0.2082], ["Ga", 0.6667, 0.3333, 0.2082], ["Ga", 0.8333, 0.6667, 0.2082], ["Ga", 0.8333, 0.1667, 0.2082], ["N", 0.1667, 0.6667, 0.221], ["N", 0.3333, 1.0, 0.221], ["N", 0.1667, 0.1667, 0.221], ["N", 0.3333, 0.5, 0.221], ["N", 0.5, 0.8333, 0.221], ["N", 0.5, 0.3333, 0.221], ["N", 0.6667, 0.6667, 0.221], ["N", 0.8333, 1.0, 0.221], ["N", 0.6667, 0.1667, 0.221], ["N", 0.8333, 0.5, 0.221], ["N", 0.0, 0.8333, 0.221], ["N", 1.0, 0.3333, 0.221], ["H", 0.3333, 1.0, 0.2414], ["H", 0.1667, 0.1667, 0.2414], ["H", 0.3333, 0.5, 0.2414], ["H", 0.5, 0.8333, 0.2414], ["H", 0.6667, 0.6667, 0.2414], ["H", 0.6667, 0.1667, 0.2414], ["H", 0.8333, 0.5, 0.2414], ["H", 0.0, 0.8333, 0.2414], ["H", 1.0, 0.3333, 0.2414], ["Ba", 0.597, 0.5251, 0.7352], ["O", 0.6689, 0.3549, 0.5984], ["O", 0.9716, 0.6464, 0.7418], ["O", 0.3274, 0.1358, 0.6005], ["O", 0.9907, 0.3096, 0.9191], ["Ba", 0.8749, 0.1867, 0.6585], ["Y", 0.9089, 0.1735, 0.8828], ["O", 0.0298, 0.0856, 0.907], ["O", 0.8155, 0.1829, 0.9632], ["O", 0.6988, 0.934, 0.9127], ["O", 0.651, 0.3333, 0.959], ["O", 0.7833, 0.9977, 0.8516], ["Y", 0.4165, 0.6926, 0.7358], ["O", 0.7933, 0.6179, 0.7907], ["O", 0.7169, 0.9142, 0.651], ["Y", 0.8605, 0.0365, 0.942], ["Y", 0.6615, 0.83, 0.6915], ["O", 0.0347, 0.9673, 0.8214], ["O", 0.2176, 0.6254, 0.7109], ["O", 0.3021, 0.7377, 0.7679], ["O", 0.134, 0.8272, 0.9004], ["O", 0.4691, 0.4962, 0.604], ["Y", 0.5756, 0.4634, 0.928], ["Y", 0.2554, 0.2079, 0.7553], ["O", 0.7911, 0.5099, 0.9147], ["Y", 0.5247, 0.1863, 0.6258], ["O", 0.7319, 0.3123, 0.6516], ["Y", 0.21, 0.4844, 0.7838], ["O", 0.5369, 0.9871, 0.811], ["O", 0.7277, 0.6206, 0.646], ["O", 0.0541, 0.9942, 0.648], ["Ba", 0.5054, 0.1042, 0.9232], ["Y", 0.5933, 0.032, 0.8539], ["Y", 0.199, 0.1962, 0.6264], ["O", 0.1888, 0.9761, 0.7611], ["Ba", 0.1802, 0.0444, 0.8718], ["O", 0.5574, 0.6317, 0.9096], ["Y", 0.2863, 0.7591, 0.8784], ["O", 0.2746, 0.5954, 0.8223], ["O", 0.7899, 0.3007, 0.7461], ["Ba", 0.5343, 0.7505, 0.8121], ["O", 0.536, 0.0299, 0.5982], ["Ba", 0.9442, 0.5367, 0.6936], ["O", 0.3926, 0.2643, 0.914], ["O", 0.004, 0.4469, 0.7952], ["Ba", 0.8679, 0.8461, 0.7581], ["O", 0.3204, 0.4681, 0.7483], ["O", 0.8693, 0.0803, 0.7737], ["Ba", 0.04, 0.9712, 0.6958], ["Ba", 0.4711, 0.1448, 0.6943], ["Ba", 0.6217, 0.037, 0.7628], ["O", 0.0127, 0.0126, 0.599], ["Y", 0.9804, 0.1288, 0.8126], ["O", 0.3773, 0.9812, 0.8644], ["Y", 0.946, 0.6465, 0.8862], ["O", 0.7964, 0.7646, 0.7105], ["O", 0.2319, 0.9008, 0.7002], ["O", 0.324, 0.7166, 0.9174], ["O", 0.8915, 0.7008, 0.5993], ["Ba", 0.2007, 0.8134, 0.949], ["O", 0.4955, 0.8763, 0.7091], ["Y", 0.8251, 0.5048, 0.6245], ["Y", 0.0687, 0.4902, 0.8393], ["Y", 0.1873, 0.8022, 0.7393], ["O", 0.1887, 0.336, 0.9619], ["Y", 0.8685, 0.4851, 0.7707], ["O", 0.0179, 0.0074, 0.9633], ["Y", 0.1976, 0.5282, 0.6255], ["O", 0.0148, 0.5177, 0.9597], ["O", 0.4186, 0.278, 0.6513], ["O", 0.0045, 0.5039, 0.6015], ["Y", 0.3152, 0.7808, 0.6774], ["O", 0.8107, 0.7138, 0.8642], ["O", 0.8129, 0.0432, 0.7061], ["O", 0.0196, 0.2761, 0.8461], ["O", 0.5196, 0.5437, 0.9627], ["O", 0.2078, 0.3688, 0.6555], ["Y", 0.5183, 0.75, 0.9415], ["O", 0.0506, 0.6923, 0.8402], ["Y", 0.4965, 0.5112, 0.6466], ["O", 0.4742, 0.5875, 0.6991], ["Y", 0.9026, 0.7458, 0.8255], ["O", 0.1499, 0.333, 0.6008], ["Y", 0.1755, 0.4928, 0.9354], ["O", 0.3252, 0.7111, 0.5986], ["O", 0.1149, 0.6453, 0.6519], ["Y", 0.8351, 0.3572, 0.9348], ["O", 0.3119, 0.0992, 0.9635], ["O", 0.7186, 0.1913, 0.8883], ["O", 0.0834, 0.5517, 0.8817], ["O", 0.498, 0.8056, 0.8625], ["Ba", 0.1724, 0.8566, 0.6182], ["Y", 0.5253, 0.8569, 0.623], ["O", 0.1285, 0.2092, 0.7227], ["Y", 0.2266, 0.4214, 0.6991], ["O", 0.1758, 0.2746, 0.7914], ["Y", 0.2022, 0.176, 0.9388], ["O", 0.4271, 0.9686, 0.6491], ["O", 0.4046, 0.672, 0.6497], ["O", 0.6811, 0.8399, 0.5982], ["O", 0.4727, 0.942, 0.9617], ["O", 0.6017, 0.7662, 0.7614], ["O", 0.7064, 0.8558, 0.9658], ["Ba", 0.2717, 0.887, 0.8085], ["O", 0.0013, 0.3496, 0.6983], ["Y", 0.8418, 0.8442, 0.6251], ["Y", 0.676, 0.7973, 0.8806], ["Y", 0.9256, 0.2077, 0.7325], ["O", 0.3137, 0.6437, 0.9658], ["O", 0.4481, 0.2665, 0.7354]]}, "structure_after_r2scan": {"lattice_angstrom": [[9.567, 5.524, 0.0], [-9.567, 5.524, 0.0], [0.0, 0.0, 49.907]], "sites_fractional": [["Ga", 0.9973, 0.4995, 0.5647], ["Ga", 0.1664, 0.834, 0.5524], ["Ga", 0.0035, 0.0077, 0.5633], ["Ga", 0.1677, 0.3356, 0.5643], ["Ga", 0.3342, 0.6728, 0.5633], ["Ga", 0.333, 0.1661, 0.5642], ["Ga", 0.4958, 0.5007, 0.5675], ["Ga", 0.6675, 0.8318, 0.5624], ["Ga", 0.5061, 0.003, 0.5628], ["Ga", 0.6661, 0.3396, 0.5623], ["Ga", 0.8391, 0.6711, 0.5638], ["Ga", 0.8334, 0.1682, 0.5556], ["N", 0.1633, 0.6641, 0.5488], ["N", 0.3374, 0.0017, 0.5492], ["N", 0.1704, 0.1713, 0.5498], ["N", 0.3331, 0.5046, 0.5508], ["N", 0.5024, 0.8358, 0.5492], ["N", 0.4964, 0.335, 0.5506], ["N", 0.6673, 0.6634, 0.5509], ["N", 0.8339, 0.001, 0.5488], ["N", 0.6681, 0.1725, 0.5488], ["N", 0.8359, 0.5037, 0.5497], ["N", 0.0009, 0.8395, 0.5484], ["N", 0.0013, 0.3362, 0.5496], ["Ga", 0.1664, 0.6631, 0.5096], ["Ga", 0.3368, 0.0037, 0.5096], ["Ga", 0.1677, 0.1679, 0.511], ["Ga", 0.3344, 0.5004, 0.5117], ["Ga", 0.5002, 0.8332, 0.5106], ["Ga", 0.499, 0.3348, 0.5115], ["Ga", 0.6655, 0.6643, 0.5116], ["Ga", 0.8331, 0.9984, 0.5097], ["Ga", 0.6657, 0.168, 0.5096], ["Ga", 0.834, 0.5008, 0.5109], ["Ga", 0.9967, 0.8337, 0.5094], ["Ga", 0.0025, 0.3356, 0.5102], ["N", 0.0, 0.5, 0.4973], ["N", 0.1667, 0.8333, 0.4973], ["N", 0.0, 0.0, 0.4973], ["N", 0.1667, 0.3333, 0.4973], ["N", 0.3333, 0.6667, 0.4973], ["N", 0.3333, 0.1667, 0.4973], ["N", 0.5, 0.5, 0.4973], ["N", 0.6667, 0.8333, 0.4973], ["N", 0.5, 0.0, 0.4973], ["N", 0.6667, 0.3333, 0.4973], ["N", 0.8333, 0.6667, 0.4973], ["N", 0.8333, 0.1667, 0.4973], ["Ga", 0.0, 0.5, 0.4581], ["Ga", 0.1667, 0.8333, 0.4581], ["Ga", 0.0, 0.0, 0.4581], ["Ga", 0.1667, 0.3333, 0.4581], ["Ga", 0.3333, 0.6667, 0.4581], ["Ga", 0.3333, 0.1667, 0.4581], ["Ga", 0.5, 0.5, 0.4581], ["Ga", 0.6667, 0.8333, 0.4581], ["Ga", 0.5, 0.0, 0.4581], ["Ga", 0.6667, 0.3333, 0.4581], ["Ga", 0.8333, 0.6667, 0.4581], ["Ga", 0.8333, 0.1667, 0.4581], ["N", 0.1667, 0.6667, 0.4453], ["N", 0.3333, 1.0, 0.4453], ["N", 0.1667, 0.1667, 0.4453], ["N", 0.3333, 0.5, 0.4453], ["N", 0.5, 0.8333, 0.4453], ["N", 0.5, 0.3333, 0.4453], ["N", 0.6667, 0.6667, 0.4453], ["N", 0.8333, 1.0, 0.4453], ["N", 0.6667, 0.1667, 0.4453], ["N", 0.8333, 0.5, 0.4453], ["N", 0.0, 0.8333, 0.4453], ["N", 1.0, 0.3333, 0.4453], ["Ga", 0.1667, 0.6667, 0.4061], ["Ga", 0.3333, 1.0, 0.4061], ["Ga", 0.1667, 0.1667, 0.4061], ["Ga", 0.3333, 0.5, 0.4061], ["Ga", 0.5, 0.8333, 0.4061], ["Ga", 0.5, 0.3333, 0.4061], ["Ga", 0.6667, 0.6667, 0.4061], ["Ga", 0.8333, 1.0, 0.4061], ["Ga", 0.6667, 0.1667, 0.4061], ["Ga", 0.8333, 0.5, 0.4061], ["Ga", 0.0, 0.8333, 0.4061], ["Ga", 1.0, 0.3333, 0.4061], ["N", 0.0, 0.5, 0.3933], ["N", 0.1667, 0.8333, 0.3933], ["N", 0.0, 0.0, 0.3933], ["N", 0.1667, 0.3333, 0.3933], ["N", 0.3333, 0.6667, 0.3933], ["N", 0.3333, 0.1667, 0.3933], ["N", 0.5, 0.5, 0.3933], ["N", 0.6667, 0.8333, 0.3933], ["N", 0.5, 0.0, 0.3933], ["N", 0.6667, 0.3333, 0.3933], ["N", 0.8333, 0.6667, 0.3933], ["N", 0.8333, 0.1667, 0.3933], ["Ga", 0.0, 0.5, 0.354], ["Ga", 0.1667, 0.8333, 0.354], ["Ga", 0.0, 0.0, 0.354], ["Ga", 0.1667, 0.3333, 0.354], ["Ga", 0.3333, 0.6667, 0.354], ["Ga", 0.3333, 0.1667, 0.354], ["Ga", 0.5, 0.5, 0.354], ["Ga", 0.6667, 0.8333, 0.354], ["Ga", 0.5, 0.0, 0.354], ["Ga", 0.6667, 0.3333, 0.354], ["Ga", 0.8333, 0.6667, 0.354], ["Ga", 0.8333, 0.1667, 0.354], ["N", 0.1667, 0.6667, 0.3412], ["N", 0.3333, 1.0, 0.3412], ["N", 0.1667, 0.1667, 0.3412], ["N", 0.3333, 0.5, 0.3412], ["N", 0.5, 0.8333, 0.3412], ["N", 0.5, 0.3333, 0.3412], ["N", 0.6667, 0.6667, 0.3412], ["N", 0.8333, 1.0, 0.3412], ["N", 0.6667, 0.1667, 0.3412], ["N", 0.8333, 0.5, 0.3412], ["N", 0.0, 0.8333, 0.3412], ["N", 1.0, 0.3333, 0.3412], ["H", 0.3333, 1.0, 0.3208], ["H", 0.1667, 0.1667, 0.3208], ["H", 0.3333, 0.5, 0.3208], ["H", 0.5, 0.8333, 0.3208], ["H", 0.6667, 0.6667, 0.3208], ["H", 0.6667, 0.1667, 0.3208], ["H", 0.8333, 0.5, 0.3208], ["H", 0.0, 0.8333, 0.3208], ["H", 1.0, 0.3333, 0.3208], ["Ga", 0.0031, 0.4995, 0.9972], ["Ga", 0.169, 0.8345, 0.0108], ["Ga", 0.0031, 0.0051, 0.9992], ["Ga", 0.1713, 0.3341, 0.9981], ["Ga", 0.3359, 0.6623, 0.0006], ["Ga", 0.3321, 0.158, 0.9979], ["Ga", 0.4989, 0.5012, 0.9977], ["Ga", 0.6744, 0.8376, 0.0007], ["Ga", 0.5005, 0.9904, 0.9964], ["Ga", 0.6563, 0.3253, 0.9958], ["Ga", 0.8297, 0.6619, 0.0063], ["Ga", 0.8298, 0.1698, 0.9995], ["N", 0.1651, 0.6638, 0.0132], ["N", 0.339, 0.9981, 0.0139], ["N", 0.1707, 0.1672, 0.0125], ["N", 0.334, 0.4964, 0.0134], ["N", 0.5027, 0.8296, 0.0131], ["N", 0.4967, 0.3315, 0.011], ["N", 0.667, 0.6661, 0.0136], ["N", 0.8391, 0.0068, 0.0134], ["N", 0.6593, 0.1636, 0.0118], ["N", 0.832, 0.4942, 0.0109], ["N", 0.9982, 0.8326, 0.0131], ["N", 0.0033, 0.3361, 0.0116], ["Ga", 0.1665, 0.6623, 0.0528], ["Ga", 0.339, 0.0046, 0.0528], ["Ga", 0.1682, 0.1681, 0.0512], ["Ga", 0.3334, 0.4984, 0.0517], ["Ga", 0.5005, 0.8339, 0.0516], ["Ga", 0.4998, 0.3336, 0.0504], ["Ga", 0.6637, 0.6663, 0.0526], ["Ga", 0.8341, 0.0018, 0.0518], ["Ga", 0.6651, 0.166, 0.0508], ["Ga", 0.8326, 0.4958, 0.0515], ["Ga", 0.998, 0.8349, 0.0536], ["Ga", 0.001, 0.3329, 0.0509], ["N", 0.0, 0.5, 0.0649], ["N", 0.1667, 0.8333, 0.0649], ["N", 0.0, 0.0, 0.0649], ["N", 0.1667, 0.3333, 0.0649], ["N", 0.3333, 0.6667, 0.0649], ["N", 0.3333, 0.1667, 0.0649], ["N", 0.5, 0.5, 0.0649], ["N", 0.6667, 0.8333, 0.0649], ["N", 0.5, 0.0, 0.0649], ["N", 0.6667, 0.3333, 0.0649], ["N", 0.8333, 0.6667, 0.0649], ["N", 0.8333, 0.1667, 0.0649], ["Ga", 0.0, 0.5, 0.1041], ["Ga", 0.1667, 0.8333, 0.1041], ["Ga", 0.0, 0.0, 0.1041], ["Ga", 0.1667, 0.3333, 0.1041], ["Ga", 0.3333, 0.6667, 0.1041], ["Ga", 0.3333, 0.1667, 0.1041], ["Ga", 0.5, 0.5, 0.1041], ["Ga", 0.6667, 0.8333, 0.1041], ["Ga", 0.5, 0.0, 0.1041], ["Ga", 0.6667, 0.3333, 0.1041], ["Ga", 0.8333, 0.6667, 0.1041], ["Ga", 0.8333, 0.1667, 0.1041], ["N", 0.1667, 0.6667, 0.1169], ["N", 0.3333, 1.0, 0.1169], ["N", 0.1667, 0.1667, 0.1169], ["N", 0.3333, 0.5, 0.1169], ["N", 0.5, 0.8333, 0.1169], ["N", 0.5, 0.3333, 0.1169], ["N", 0.6667, 0.6667, 0.1169], ["N", 0.8333, 1.0, 0.1169], ["N", 0.6667, 0.1667, 0.1169], ["N", 0.8333, 0.5, 0.1169], ["N", 0.0, 0.8333, 0.1169], ["N", 1.0, 0.3333, 0.1169], ["Ga", 0.1667, 0.6667, 0.1561], ["Ga", 0.3333, 1.0, 0.1561], ["Ga", 0.1667, 0.1667, 0.1561], ["Ga", 0.3333, 0.5, 0.1561], ["Ga", 0.5, 0.8333, 0.1561], ["Ga", 0.5, 0.3333, 0.1561], ["Ga", 0.6667, 0.6667, 0.1561], ["Ga", 0.8333, 1.0, 0.1561], ["Ga", 0.6667, 0.1667, 0.1561], ["Ga", 0.8333, 0.5, 0.1561], ["Ga", 0.0, 0.8333, 0.1561], ["Ga", 1.0, 0.3333, 0.1561], ["N", 0.0, 0.5, 0.1689], ["N", 0.1667, 0.8333, 0.1689], ["N", 0.0, 0.0, 0.1689], ["N", 0.1667, 0.3333, 0.1689], ["N", 0.3333, 0.6667, 0.1689], ["N", 0.3333, 0.1667, 0.1689], ["N", 0.5, 0.5, 0.1689], ["N", 0.6667, 0.8333, 0.1689], ["N", 0.5, 0.0, 0.1689], ["N", 0.6667, 0.3333, 0.1689], ["N", 0.8333, 0.6667, 0.1689], ["N", 0.8333, 0.1667, 0.1689], ["Ga", 0.0, 0.5, 0.2082], ["Ga", 0.1667, 0.8333, 0.2082], ["Ga", 0.0, 0.0, 0.2082], ["Ga", 0.1667, 0.3333, 0.2082], ["Ga", 0.3333, 0.6667, 0.2082], ["Ga", 0.3333, 0.1667, 0.2082], ["Ga", 0.5, 0.5, 0.2082], ["Ga", 0.6667, 0.8333, 0.2082], ["Ga", 0.5, 0.0, 0.2082], ["Ga", 0.6667, 0.3333, 0.2082], ["Ga", 0.8333, 0.6667, 0.2082], ["Ga", 0.8333, 0.1667, 0.2082], ["N", 0.1667, 0.6667, 0.221], ["N", 0.3333, 1.0, 0.221], ["N", 0.1667, 0.1667, 0.221], ["N", 0.3333, 0.5, 0.221], ["N", 0.5, 0.8333, 0.221], ["N", 0.5, 0.3333, 0.221], ["N", 0.6667, 0.6667, 0.221], ["N", 0.8333, 1.0, 0.221], ["N", 0.6667, 0.1667, 0.221], ["N", 0.8333, 0.5, 0.221], ["N", 0.0, 0.8333, 0.221], ["N", 1.0, 0.3333, 0.221], ["H", 0.3333, 1.0, 0.2414], ["H", 0.1667, 0.1667, 0.2414], ["H", 0.3333, 0.5, 0.2414], ["H", 0.5, 0.8333, 0.2414], ["H", 0.6667, 0.6667, 0.2414], ["H", 0.6667, 0.1667, 0.2414], ["H", 0.8333, 0.5, 0.2414], ["H", 0.0, 0.8333, 0.2414], ["H", 1.0, 0.3333, 0.2414], ["Ba", 0.5881, 0.5146, 0.7352], ["O", 0.6663, 0.3501, 0.5986], ["O", 0.9635, 0.6356, 0.743], ["O", 0.3232, 0.1321, 0.6005], ["O", 0.9829, 0.3057, 0.919], ["Ba", 0.866, 0.1783, 0.6601], ["Y", 0.8972, 0.1653, 0.8829], ["O", 0.0259, 0.0831, 0.907], ["O", 0.8158, 0.1832, 0.9635], ["O", 0.6999, 0.9389, 0.9118], ["O", 0.648, 0.3322, 0.9591], ["O", 0.7772, 0.9932, 0.8504], ["Y", 0.4043, 0.6794, 0.7363], ["O", 0.7846, 0.6088, 0.7916], ["O", 0.7103, 0.9038, 0.6518], ["Y", 0.8601, 0.038, 0.9417], ["Y", 0.6522, 0.8206, 0.6926], ["O", 0.0274, 0.9592, 0.8217], ["O", 0.2076, 0.6153, 0.7111], ["O", 0.2913, 0.7257, 0.7685], ["O", 0.1348, 0.8304, 0.9007], ["O", 0.469, 0.4952, 0.6035], ["Y", 0.5739, 0.4633, 0.9275], ["Y", 0.2442, 0.199, 0.7559], ["O", 0.7888, 0.5076, 0.9148], ["Y", 0.5204, 0.1818, 0.6261], ["O", 0.726, 0.307, 0.6518], ["Y", 0.1991, 0.4749, 0.785], ["O", 0.5257, 0.9806, 0.8099], ["O", 0.7221, 0.6138, 0.6456], ["O", 0.0509, 0.9843, 0.6479], ["Ba", 0.5012, 0.1025, 0.9213], ["Y", 0.5861, 0.0287, 0.8522], ["Y", 0.1921, 0.1901, 0.6268], ["O", 0.1773, 0.9655, 0.7609], ["Ba", 0.1776, 0.0458, 0.8711], ["O", 0.5557, 0.6317, 0.9094], ["Y", 0.2827, 0.759, 0.8779], ["O", 0.2637, 0.5875, 0.8235], ["O", 0.7845, 0.2931, 0.7467], ["Ba", 0.5231, 0.7444, 0.8113], ["O", 0.5333, 0.0256, 0.5985], ["Ba", 0.9351, 0.5268, 0.6948], ["O", 0.3893, 0.2655, 0.9135], ["O", 0.995, 0.4398, 0.7968], ["Ba", 0.8592, 0.836, 0.7585], ["O", 0.3069, 0.4553, 0.7489], ["O", 0.8601, 0.0695, 0.7742], ["Ba", 0.0289, 0.9596, 0.6959], ["Ba", 0.4571, 0.1336, 0.6946], ["Ba", 0.6115, 0.0262, 0.7613], ["O", 0.0048, 0.0117, 0.5991], ["Y", 0.969, 0.1193, 0.8135], ["O", 0.3722, 0.9799, 0.8634], ["Y", 0.9448, 0.6482, 0.8869], ["O", 0.7878, 0.7545, 0.7106], ["O", 0.2195, 0.8873, 0.7], ["O", 0.3246, 0.7195, 0.9169], ["O", 0.8879, 0.6967, 0.5994], ["Ba", 0.2014, 0.8148, 0.9487], ["O", 0.4836, 0.8652, 0.7097], ["Y", 0.8229, 0.5001, 0.6249], ["Y", 0.0599, 0.4836, 0.8407], ["Y", 0.1787, 0.7914, 0.7394], ["O", 0.1841, 0.3347, 0.9611], ["Y", 0.8587, 0.4751, 0.772], ["O", 0.0161, 0.0063, 0.9632], ["Y", 0.1918, 0.5212, 0.6258], ["O", 0.0141, 0.5186, 0.9597], ["O", 0.4125, 0.2737, 0.6509], ["O", 0.001, 0.4996, 0.6012], ["Y", 0.3067, 0.7703, 0.6778], ["O", 0.8076, 0.7132, 0.8654], ["O", 0.801, 0.0334, 0.7075], ["O", 0.0142, 0.2703, 0.8471], ["O", 0.5199, 0.5426, 0.9625], ["O", 0.1947, 0.3584, 0.6558], ["Y", 0.5164, 0.7508, 0.9408], ["O", 0.039, 0.6849, 0.8416], ["Y", 0.4924, 0.5065, 0.6463], ["O", 0.4641, 0.5794, 0.6996], ["Y", 0.8923, 0.7388, 0.8264], ["O", 0.1515, 0.3313, 0.6005], ["Y", 0.1717, 0.4929, 0.9339], ["O", 0.3217, 0.7061, 0.5988], ["O", 0.1061, 0.6354, 0.652], ["Y", 0.8337, 0.3585, 0.9358], ["O", 0.31, 0.1, 0.9631], ["O", 0.7097, 0.1868, 0.8857], ["O", 0.0818, 0.5513, 0.8835], ["O", 0.4927, 0.8041, 0.862], ["Ba", 0.1687, 0.8506, 0.6195], ["Y", 0.5203, 0.8513, 0.6237], ["O", 0.1182, 0.1974, 0.7228], ["Y", 0.2159, 0.4105, 0.6997], ["O", 0.1641, 0.2647, 0.792], ["Y", 0.1992, 0.1745, 0.9383], ["O", 0.4191, 0.9601, 0.6492], ["O", 0.3976, 0.664, 0.6497], ["O", 0.6768, 0.837, 0.5984], ["O", 0.4723, 0.9439, 0.9612], ["O", 0.5916, 0.7546, 0.7609], ["O", 0.7042, 0.8561, 0.9652], ["Ba", 0.2593, 0.8822, 0.8079], ["O", 0.9918, 0.3386, 0.6992], ["Y", 0.8368, 0.8391, 0.6253], ["Y", 0.671, 0.7967, 0.88], ["Y", 0.9186, 0.1984, 0.7336], ["O", 0.3122, 0.6421, 0.9651], ["O", 0.4355, 0.2555, 0.7356]]}, "definitions": "The barrier for holes is the channel's valence edge less the insulator's, and that for electrons is the insulator's conduction edge less the channel's. By our own rule, the glass's valence edge passes over one filled level for every 20 anions, which in oxides usually puts it 0.2 to 0.7 eV under the highest, and with nitrogen can put it further. Its conduction edge passes over up to as many empty levels that are spread over fewer than ten atoms.", "run_times": ["r²SCAN and HSE06 on the channel's crystal (4 atoms): 11 s on 16 vCPUs (Intel Xeon).", "melt, quench and vibrations of the glass with PET-MAD, 6 runs (94 atoms): 1,695 to 3,672 s each on 4 vCPUs (AMD EPYC).", "r²SCAN relaxation of the glass in the DFT code, 6 runs (94 atoms): 184 to 677 s each on 16 vCPUs (Intel Xeon).", "levels of the glass in the DFT code, once with HSE06 and twice with dielectric-dependent PBE0, 6 runs (94 atoms): 364 to 770 s each on 16 vCPUs (Intel Xeon).", "melt and quench of the insulator on the channel with PET-MAD, 10 runs (278 atoms): 1,029 to 1,804 s each on 16 vCPUs (AMD EPYC).", "r²SCAN relaxation of the stack in the DFT code, 10 runs (368 atoms): 343 to 2,339 s each on 16 vCPUs (Intel Xeon)."]}